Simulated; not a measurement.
{"formula": "Tl2PuGeSe4", "space_group": "P2/m", "property": "band gap", "method": {"name": "HSE06, without phonons or spin–orbit coupling", "program": "dft", "known_error": "We have no test on such magnets, and in our tests on four magnetic dioxides of actinides HSE06 missed the measured gap by 0.3 eV on average."}, "notes": ["Whether the gap is direct is judged in the zone of the magnetic cell, which is twice as large as the crystal's primitive cell and folds its bands.", "Spin–orbit coupling, which is left out, splits a partly filled f shell, and may change this gap markedly.", "The remaining notes are on the crystal's structure and ground state.", "A partly filled 5f shell has several states in r²SCAN, and a calculation can end in one that is up to 0.1 eV per atom above the lowest, with another gap and another ranking of the magnetic orders.", "r²SCAN puts the filled 5f levels of plutonium too high and the empty ones too low, so the real gap may be much wider than r²SCAN's.", "r²SCAN+rVV10 can choose the wrong magnetic order, or give one to a crystal that really has none."], "caution": "The crystal's structure or ground state is in some doubt; see the notes after the results.", "values": {"band_gap_eV": 0.3, "gap_type": "direct", "least_direct_gap_eV": 0.3, "band_gap_with_spin_orbit_eV": null}, "structure": {"cell": {"a": 7.157, "b": 4.154, "c": 7.835, "beta": 107.44}, "sites": [["Tl", "1a", 0, 0, 0], ["Tl", "1e", 0.5, 0.5, 0], ["Pu", "1f", 0, 0.5, 0.5], ["Ge", "1g", 0.5, 0, 0.5], ["Se", "2m", 0.2365, 0, 0.7039], ["Se", "2n", 0.2634, 0.5, 0.2993]], "relaxed_in": "r²SCAN+rVV10", "starting_structure": "a calculated one from the Alexandria database"}, "ground_state": {"method": "r²SCAN+rVV10", "program": "dft", "energy_above_hull_meV_per_atom": 72, "band_gap_eV": 0.19, "band_gap_with_spin_orbit_eV": 0.19, "magnetic_order": "antiferromagnetic"}, "notes_on_the_results": {"notes": ["HSE06 with spin–orbit coupling isn't set up here for magnets. The change that the coupling makes in r²SCAN+rVV10 would leave a gap of 0.30 eV, but what it does to this partly filled shell there needn't hold in HSE06.", "The remaining notes are on the crystal's structure and ground state.", "The ground state's moments on plutonium are the spins alone, without the orbital moments that spin–orbit coupling brings. The real moments on plutonium, and their order, may be quite different, or they may vanish."]}, "run_times": {"this_property": ["HSE06 single point with band energies, 2 runs (16 atoms, 3×3×3 k-mesh, spin-polarised): 31 min (bands at 7 k-points) and 32 min (bands at 5 k-points) on 16 vCPUs (Intel Xeon).", "HSE06 single point with band energies (16 atoms, 3×3×3 k-mesh, bands at 7 k-points, spin-polarised): 11 min on 32 vCPUs (Intel Xeon).", "PBEsol+U single point, 2 runs (16 atoms, 6 k-points, spin-polarised): 29 to 73 s each on 4 vCPUs (Intel Xeon).", "PBEsol+U search for the lowest filling of the orbitals (16 atoms, 6 k-points, spin-polarised, light settings): 3.1 min on 4 vCPUs (Intel Xeon).", "Together these used 23 vCPU-hours."]}}